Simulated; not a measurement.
{"formula": "Ni5Cu", "space_group": "Cmmm", "property": "plasma frequency and Fermi velocity", "method": {"name": "r²SCAN", "program": "The DFT code and BoltzTraP2 26.3.1", "known_error": "In our tests on 28 metals, its plasma frequencies missed the measured ones by 13% in the median and were mostly too high, most of all in the magnets Fe and FeSn, at 1.7 and 2.6 times the measured."}, "notes": ["BoltzTraP2 interpolated the bands from 1330 irreducible k-points. The sums over the Fermi surface are at 300 K, without spin–orbit coupling. The plasma frequency is Drude's, unscreened. All electrons are taken to have one mean free path λ, which isn't calculated. Correlations that make electrons heavier are left out.", "These are the figures of the magnetic order that is given, and can change much with that order.", "The remaining notes are on the crystal's structure and ground state.", "r²SCAN can give a metal moments that are too large, or that the real one lacks, and can choose the wrong order."], "caution": "The crystal's structure or ground state is in some doubt; see the notes after the results.", "structure": {"cell": {"a": 3.497, "b": 10.447, "c": 3.497}, "sites": [["Ni", "2a", 0, 0, 0], ["Ni", "4i", 0, 0.3323, 0], ["Ni", "4j", 0, 0.1687, 0.5], ["Cu", "2c", 0.5, 0, 0.5]], "relaxed_in": "r²SCAN", "starting_structure": "a calculated one from the Alexandria database"}, "values": {"plasma_frequency_eV": 5.96, "rms_fermi_velocity_1e5_m_per_s": 3.54, "resistivity_times_mean_free_path_1e-16_ohm_m2": 7.16, "lowest_plasma_frequency_eV": 5.81, "highest_plasma_frequency_eV": 6.22, "resistivity_times_mean_free_path_along_best_axis_1e-16_ohm_m2": 6.46, "resistivity_times_mean_free_path_along_worst_axis_1e-16_ohm_m2": 7.66, "spin_polarisation_of_current_percent": 59}, "ground_state": {"method": "r²SCAN", "program": "dft", "energy_above_hull_meV_per_atom": 40, "magnetic_order": "ferromagnetic"}, "notes_on_the_results": {"notes": ["The plasma frequency is 6.22 eV along b, 5.84 along a and 5.81 along c, with a root mean square of 5.96.", "The resistivity times λ is 6.46 × 10⁻¹⁶ Ω m² along b, 7.47 along a and 7.66 along c, with a harmonic mean of 7.16.", "The mean plasma frequency is 5.32 eV for the majority spin and 2.69 eV for the minority spin, which add in squares. In these sums the two spins have 0.15 and 1.00 states per eV and atom, with root-mean-square velocities of 8.72 and 1.71 × 10⁵ m/s. With one relaxation time, the current's spin polarisation is 59%, in favour of the majority spin.", "The remaining notes are on the crystal's structure and ground state.", "Another structure of this formula, one from Alexandria in space group P4/mmm, lies 16 meV per atom below the crystal."]}, "run_times": {"this_property": ["r²SCAN single point with band energies, 7 runs (6 atoms, 1,344 k-points, spin-polarised): from 13 s (bands at 216 k-points) to 21 s (bands at 320 k-points) on 16 vCPUs (AMD EPYC), summing to 2.1 min.", "BoltzTraP2, band interpolation and Boltzmann transport, 3 runs (6 atoms): from 38 s (15 bands, 216 irreducible k-points) to 50 s (16 bands, 1,330 irreducible k-points) on 4 vCPUs (AMD EPYC), summing to 2.2 min.", "Together these used 42 vCPU-minutes."]}}